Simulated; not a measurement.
{"formula": "Ba2PdZrSe5", "space_group": "Cmc2_1", "property": "relaxed structure and formation energy", "method": {"name": "r²SCAN+rVV10", "program": "dft"}, "notes": ["A learned potential took the relaxation's first steps, and DFT finished it. No distortion of lower symmetry was looked for, except any that an order of spins or orbitals brings, so the crystal may be unstable against one.", "The hull is built from a list of measured and predicted phases of these elements, in the same method. Most of those were relaxed by a learned potential and then loosely by DFT, which in a few left the potential's cell as it was.", "In our tests the cohesive energies of 22 transition metals missed by 0.4 eV per atom on average, and a compound carries its elements' errors in proportion.", "The states at the Fermi level are averaged over about 0.1 eV.", "A label such as Ba1 counts that element's sites, in the structure's order.", "Our list of phases has no other structure of this formula, so none was compared."], "structure": {"cell": {"a": 4.049, "b": 18.323, "c": 13.088}, "sites": [["Ba", "4a", 0, 0.1199, 0], ["Ba", "4a", 0, 0.1277, 0.3591], ["Pd", "4a", 0, 0.4374, 0.1058], ["Zr", "4a", 0, 0.186, 0.6852], ["Se", "4a", 0, 0.036, 0.7088], ["Se", "4a", 0, 0.3062, 0.326], ["Se", "4a", 0, 0.3054, 0.0423], ["Se", "4a", 0, 0.332, 0.6787], ["Se", "4a", 0, 0.4948, 0.9333]], "relaxed_in": "r²SCAN+rVV10", "before_relaxation": {"source": "a calculated one from the Alexandria database", "space_group": "Cmc2_1", "cell": {"a": 4.086, "b": 18.808, "c": 13.184}, "sites": [["Ba", "4a", 0, 0.1197, 0], ["Ba", "4a", 0, 0.1269, 0.3622], ["Pd", "4a", 0, 0.4329, 0.1132], ["Zr", "4a", 0, 0.1875, 0.6893], ["Se", "4a", 0, 0.0418, 0.7181], ["Se", "4a", 0, 0.3025, 0.3305], ["Se", "4a", 0, 0.3048, 0.0466], ["Se", "4a", 0, 0.3318, 0.6803], ["Se", "4a", 0, 0.4933, 0.9418]]}}, "values": {"formation_energy_eV_per_atom": -1.593, "energy_above_hull_meV_per_atom": 121, "cohesive_energy_eV_per_atom": 4.75, "band_gap_eV": 0.0, "states_at_fermi_level_per_eV_per_atom": 0.36, "unenhanced_sommerfeld_coefficient_mJ_per_K2_per_mol_of_atoms": 0.85, "density_g_per_cm3": 5.93, "volume_Å3_per_atom": 26.97, "magnetic_order": "none", "dimensions_of_bonding": 3, "is_polar": true, "nearest_neighbours_Å": {"Pd–Se": 2.48, "Zr–Se": 2.68, "Ba–Se": 3.18}, "neighbours": {"Ba1": "8 Se (7 at 3.18 to 3.44 and 1 at 3.95 Å) [1 more Se at 4.11 Å]", "Ba2": "8 Se at 3.18 to 3.59 Å", "Pd": "4 Se (2 at 2.48, 1 at 2.49 and 1 at 2.56 Å) and 2 Zr at 3.21 Å [PdSe₄ tetrahedron, angles 96 to 114°]", "Zr": "6 Se (1 at 2.68, 2 at 2.74 and 3 at 2.76 Å) and 2 Pd at 3.21 Å [ZrSe₆ octahedron, angles 85 to 98°]", "Se1": "2 Pd at 2.48 Å (109° apart), 1 Zr at 2.76 Å and 2 Ba at 3.59 and 3.95 Å", "Se2": "2 Zr at 2.74 Å (95° apart) and 3 Ba (1 at 3.30 and 2 at 3.33 Å)", "Se3": "1 Pd at 2.56 Å, 2 Zr at 2.76 Å and 3 Ba (2 at 3.37 and 1 at 3.44 Å)", "Se4": "1 Zr at 2.68 Å and 4 Ba (2 at 3.20 and 2 at 3.22 Å)", "Se5": "1 Pd at 2.49 Å and 4 Ba at 3.18 Å"}, "shortest_distances_of_other_pairs_Å": {"Ba–Pd": 3.99}, "lowest_mixture_of_other_formulas": [{"formula": "Ba4ZrSe6", "space_group": "R-3c", "share_of_atoms": 0.407, "formation_energy_eV_per_atom": -2.215, "structure_is_by_analogy": true}, {"formula": "BaZrSe3", "space_group": "Pnma", "share_of_atoms": 0.37, "formation_energy_eV_per_atom": -1.963, "structure_is_from": "the Materials Project"}, {"formula": "PdSe", "space_group": "P4_2/m", "share_of_atoms": 0.222, "formation_energy_eV_per_atom": -0.378, "structure_is_from": "the Materials Project"}], "energy_above_that_mixture_meV_per_atom": 121}, "notes_on_the_results": {"notes": ["Through its 8 Se, Ba1 shares faces with 3 Ba, edges with 3 Ba, 2 Pd and 3 Zr, and corners with 4 Ba, 1 Pd and 3 Zr. Through its 8 Se, Ba2 shares faces with 3 Ba, edges with 3 Ba, 2 Pd and 3 Zr, and corners with 4 Ba, 2 Pd and 3 Zr. Through its 4 Se, Pd shares edges with 4 Ba and 2 Zr, and corners with 3 Ba and 2 Pd (Pd–Se–Pd 109°). Through its 6 Se, Zr shares edges with 6 Ba, 2 Pd and 2 Zr, and corners with 6 Ba.", "The formation energy is relative to bcc Ba, fcc Pd (ferromagnetic in r²SCAN+rVV10, unlike the real metal; the moments lower that metal by about 10 meV per Pd atom), ω-Zr (lower in r²SCAN+rVV10 than its usual form) and trigonal Se.", "No lower state came from starting with parallel or opposed spins."], "on_the_method": {"known_error": "On compounds with a large volume per atom in our tests, it missed measured formation enthalpies by 0.06 eV per atom and volumes by 1.7% on average. Its competing phases and elements may have used any of our builds. Put on one zero, their energies agreed within 0.13 meV per atom in nine of ten, but about one magnetic run in fifty ended in another state."}}, "run_times": {"relaxation_and_ground_state": ["The learned potential PET-MAD, first guess at the structure, which DFT may not use (18 atoms): 17 s on 4 vCPUs (AMD EPYC).", "r²SCAN+rVV10 single point (18 atoms, 20 k-points, spin-polarised): 2.4 min on 4 vCPUs (Intel Xeon).", "r²SCAN+rVV10 single point, 9 runs: from 14 s (18 atoms, 80 k-points, light settings) to 2.3 min (36 atoms, 40 k-points, spin-polarised, light settings) on 16 vCPUs (Intel Xeon), summing to 8.6 min.", "r²SCAN+rVV10 relaxation (18 atoms, 80 k-points, 7 steps): 47 s on 16 vCPUs (Intel Xeon).", "r²SCAN+rVV10 single point with band energies (18 atoms, 120 k-points, bands at 122 k-points): 40 s on 16 vCPUs (AMD EPYC).", "Together these used 2.9 vCPU-hours."]}}